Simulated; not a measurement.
{"formula": "MgCo3In2", "space_group": "P4/mmm", "property": "magnetic ground state among collinear orders", "method": {"name": "r²SCAN", "program": "dft", "known_error": "On metals of V to Ni other than oxides and halides in our tests, it told rightly whether a magnet has a net moment or is an antiferromagnet in 82 of 96, made strong magnets' net moments 14% too large on average, and gave moments to 13 of 22 that have no magnetic order. Its competing phases and elements may have used any of our builds. Put on one zero, their energies agreed within 0.13 meV per atom in nine of ten, but about one magnetic run in fifty ended in another state."}, "notes": ["The moments are spins alone, and a site's is that within a sphere whose radius is about 0.4 of its atom's shortest bond.", "A label such as Co1 counts that element's sites, in the structure's order.", "r²SCAN puts the magnetic metals Cr, Fe and Co too low in energy beside many of their compounds, so one that has been made can seem unstable, most of all where that element is among its competing phases.", "Plain r²SCAN's moments in the antiferromagnetic metals that we tested were about right where the measured ones are large, but 1 to 2 μB too high where those are about 2 μB or less. Plain r²SCAN also gives moments, small or large, to many metals that have no magnetic order."], "caution": "Some of these results are doubtful; see the notes after them.", "values": {"magnetic_order": "antiferromagnetic", "kind_of_order_is_decided_in_this_method": true, "net_moment_μB_per_formula_unit": 0.0, "site_moments_μB": {"Co1": [1.4, -1.4], "Co2": [1.54, -1.54]}, "list_of_orders_from_another_structure_or_filling": [{"order": "the ground state's order (spins opposed in all of the Co1–Co2 pairs at 3.05 Å, half of the Co1–Co1 pairs at 3.13 Å, half of the Co2–Co2 pairs at 3.13 Å and all at 3.17 Å)", "energy_meV_per_magnetic_atom": -129}, {"order": "spins opposed in none of the Co1–Co2 pairs at 3.05 Å, all of the Co1–Co1 pairs at 3.13 Å, all of the Co2–Co2 pairs at 3.13 Å and none at 3.17 Å", "energy_meV_per_magnetic_atom": -109}, {"order": "spins opposed in all of the Co1–Co2 pairs at 3.05 Å, half of the Co1–Co1 pairs at 3.13 Å, half of the Co2–Co2 pairs at 3.13 Å and none at 3.17 Å", "energy_meV_per_magnetic_atom": -96}, {"order": "parallel spins", "energy_meV_per_magnetic_atom": 0}]}, "structure": {"cell": {"a": 3.154, "c": 9.191}, "sites": [["Mg", "1a", 0, 0, 0], ["Co", "1d", 0.5, 0.5, 0.5], ["Co", "2h", 0.5, 0.5, 0.1669], ["In", "2g", 0, 0, 0.3289]], "relaxed_in": "r²SCAN", "starting_structure": "a guess, made by putting other elements into a known structure and scaling its cell"}, "ground_state": {"method": "r²SCAN", "program": "dft", "energy_above_hull_meV_per_atom": 227}, "notes_on_the_results": {"notes": ["By their coarse meshes of k-points, the list's energies can be several meV off.", "The runs in the list of orders had another structure, spin state or filling of the orbitals than the ground state, so their energies don't measure the coupling of its spins.", "Spins are opposed in all of the Co1–Co2 pairs at 3.06 Å and in all of the Co2–Co2 pairs at 3.07 Å. The spins form alternating (101) layers, 1.0 Å apart.", "This is the lowest state found from 14 collinear starts. The list's distances and energies, per Co, are from rougher runs with fewer k-points, on the structure to which parallel spins first relaxed. With the two compared states relaxed and with the full k-points, this state lies 53 meV per Co below parallel spins. The list leaves out further states, from −89 up.", "Parallel spins gain 87 meV per Co by a distortion that changes the crystal's symmetry, to which an opposed order led, and the comparison allows for that.", "In its magnetic order, a distortion strains the crystal by up to 1.7%, which is averaged out in the structure that is given."]}}